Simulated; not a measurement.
{"formula": "La3AuO", "space_group": "Cmcm", "property": "relaxed structure and formation energy", "method": {"name": "r²SCAN+rVV10", "program": "our DFT code"}, "notes": ["A learned potential took the relaxation's first steps, and DFT finished it. No distortion of lower symmetry was looked for, except any that an order of spins or orbitals brings, so the crystal may be unstable against one.", "In our tests the cohesive energies of 22 transition metals missed by 0.4 eV per atom on average, and a compound carries its elements' errors in proportion.", "The states at the Fermi level are averaged over about 0.1 eV.", "A label such as La1 counts that element's sites, in the structure's order.", "The formation energy is relative to double hcp La, fcc Au and O₂ molecules."], "caution": "Some of these results are doubtful; see the notes after them.", "values": {"formation_energy_eV_per_atom": -1.585, "energy_above_hull_meV_per_atom": 33, "cohesive_energy_eV_per_atom": 5.46, "band_gap_eV": 0.0, "states_at_fermi_level_per_eV_per_atom": 0.6, "unenhanced_sommerfeld_coefficient_mJ_per_K2_per_mol_of_atoms": 1.41, "density_g_per_cm3": 8.4, "volume_Å3_per_atom": 24.88, "magnetic_order": "antiferromagnetic", "kind_of_order_is_decided_in_this_method": true, "net_moment_μB_per_formula_unit": 0.0, "formation_energy_with_spin_orbit_eV_per_atom": -1.598, "band_gap_with_spin_orbit_eV": 0.0, "states_at_fermi_level_with_spin_orbit_per_eV_per_atom": 0.62, "dimensions_of_bonding": 3, "is_polar": false, "nearest_neighbours_Å": {"La–O": 2.6, "La–Au": 3.14}, "neighbours": {"La1": "2 O at 2.62 Å (146° apart), 3 Au (2 at 3.17 and 1 at 3.88 Å) and 10 La (4 at 3.66, 4 at 3.72 and 2 at 3.88 Å)", "La2": "2 O at 2.60 Å (97° apart), 3 Au (2 at 3.14 and 1 at 3.46 Å) and 10 La at 3.45 to 3.93 Å", "Au": "9 La (8 at 3.14 to 3.46 and 1 at 3.88 Å) and 2 Au at 3.88 Å", "O": "6 La (4 at 2.60 and 2 at 2.62 Å) [OLa₆ octahedron, angles 83 to 97°]"}, "lowest_mixture_of_other_formulas": [{"formula": "La2Au", "space_group": "Pnma", "share_of_atoms": 0.6, "formation_energy_eV_per_atom": -0.61, "structure_is_from": "the Materials Project"}, {"formula": "LaO", "space_group": "Fm-3m", "share_of_atoms": 0.4, "formation_energy_eV_per_atom": -3.13, "structure_is_from": "the Materials Project"}], "energy_above_that_mixture_meV_per_atom": 33}, "structure": {"cell": {"a": 3.882, "b": 12.771, "c": 10.038}, "sites": [["La", "4c", 0, 0.0594, 0.25], ["La", "8f", 0, 0.3719, 0.0544], ["Au", "4c", 0, 0.7556, 0.25], ["O", "4a", 0, 0, 0]], "relaxed_in": "r²SCAN+rVV10", "before_relaxation": {"source": "a calculated one from the Alexandria database", "space_group": "Cmcm", "cell": {"a": 3.91, "b": 12.88, "c": 10.083}, "sites": [["La", "4c", 0, 0.0592, 0.25], ["La", "8f", 0, 0.3733, 0.0552], ["Au", "4c", 0, 0.7552, 0.25], ["O", "4a", 0, 0, 0]]}}, "notes_on_the_results": {"notes": ["The values with spin–orbit coupling rest on a further run, with no atom moved and the spins started along c. All the others leave it out. In our tests on six compounds, our DFT code and VASP differed by 0.01 eV per atom on average in the coupling's effect on the formation energy. The coupling's change in the states at the Fermi level is only rough, above all near a band's edge, since its tetrahedra aren't corrected for the bands' curvature.", "The hull is built from a list of measured and predicted phases of these elements, in the same method. Most of those were relaxed by a learned potential and then loosely by DFT, which in a few left the potential's cell as it was. Unlike the crystal, the competing phases and elements weren't searched for opposed orders of spins that no one atom holds, which could lower some of them.", "Another structure of this formula, one from Alexandria in space group Pnma, lies 17 meV per atom below the crystal. That structure has a formation energy of −1.602 eV per atom and 25.1 Å³ per atom, and is listed with 20 atoms in its primitive cell. On its own mesh of k-points, that structure's gap is zero in r²SCAN+rVV10.", "Each spin is spread over several atoms or lies between them. The spin density's absolute value adds up to 1.27 μB per formula unit, and the moments within atomic spheres, without their signs, to 0.18. The state that counts as parallel spins has a net moment of 0.24 μB per formula unit, though part of that state's own spin density is opposed, so that its absolute value adds up to 0.46. DFT often gives a metal weak moments that the real one lacks, so this one's may not be real.", "In its magnetic order, a distortion strains the crystal by up to 0.5% and shifts atoms by up to 0.03 Å, which is averaged out in the structure that is given."], "on_the_method": {"known_error": "On compounds with a large volume per atom in our tests, it missed measured formation enthalpies by 0.06 eV per atom and volumes by 1.7% on average. Its competing phases and elements may have used any of our builds. Put on one zero, their energies agreed within 0.13 meV per atom in nine of ten, but about one magnetic run in fifty ended in another state."}}, "run_times": {"relaxation_and_ground_state": ["The learned potential PET-MAD, first guess at the structure, which DFT may not use (10 atoms): 10 s on 4 vCPUs (AMD EPYC).", "Our DFT code, r²SCAN+rVV10 single point, 2 runs (10 atoms): 16 s (144 k-points, light settings) and 31 s (48 k-points, spin-polarised) on 4 vCPUs (Intel Xeon).", "Our DFT code, r²SCAN+rVV10 single point, 11 runs (spin-polarised): from 13 s (10 atoms, 144 k-points, light settings) to 1.9 min (20 atoms, 72 k-points, light settings) on 16 vCPUs, summing to 6.3 min.", "Our DFT code, r²SCAN+rVV10 relaxation (10 atoms, 160 k-points, spin-polarised, 6 steps): 45 s on 16 vCPUs (AMD EPYC).", "Our DFT code, r²SCAN+rVV10 single point, 12 runs (spin-polarised): from 59 s (10 atoms, 80 k-points, light settings) to 10 min (20 atoms, 40 k-points, light settings) on 4 vCPUs (Intel Xeon), summing to 51 min.", "Our DFT code, r²SCAN+rVV10 single point, 5 runs (20 atoms, spin-polarised): from 5.1 min to 12 min (both of those: 240 k-points) on 16 vCPUs (Intel Xeon), summing to 35 min.", "Our DFT code, r²SCAN+rVV10 relaxation, 3 runs (20 atoms, spin-polarised): from 73 s (80 k-points, 6 steps) to 3.6 min (216 k-points, 3 steps) on 16 vCPUs (Intel Xeon), summing to 6.7 min.", "Our DFT code, r²SCAN+rVV10 single point with band energies (20 atoms, 216 k-points, bands at 143 k-points, spin-polarised): 3.5 min on 16 vCPUs (Intel Xeon).", "Our DFT code, r²SCAN+rVV10 single point with density of states (20 atoms, 48 k-points, 384-point k-mesh for the density of states, spin-polarised): 15 min on 16 vCPUs (Intel Xeon).", "Our DFT code, r²SCAN+rVV10+SOC single point with density of states (20 atoms, 48 k-points, 384-point k-mesh for the density of states): 76 min on 16 vCPUs (Intel Xeon).", "Together these used 42 vCPU-hours."]}}